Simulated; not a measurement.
{"series": "Selective deposition: a layer of each inhibitor on bare cubic TaN(100), distorted", "what_changes": "the inhibitor", "about": "These values are gathered from the members' own records, and the series may have further members that aren't given here. A pair of members is compared in the methods that have both. The methods disagree on it if two put it in opposite orders, each by more than any stated margin, and it's otherwise too close to tell if one is within that margin. Signs are counted likewise. A percentage is null where the mean size is within the margin. Agreement between methods doesn't show that they're right.", "quantities": [{"quantity": "the energy of adding the first molecule, in eV", "methods_and_checks": ["Plane-wave PAW DFT on slabs in the DFT code, with no zero-point terms. Learned potentials proposed the packings, r²SCAN+rVV10 relaxed them, and any other method is a single point on those. Each energy is that of its own equation, and the full layer is by our own criterion. A lower packing may exist. This method's transition states missed our check against measurements: r²SCAN+rVV10 put 18 of 19, mostly of small molecules on silicon and metals, lower against the gas than experiments do, and was off by 0.38 eV on average (76% of their mean size, or 3.7 decades in a rate at 250 °C), and rev-vdW-DF2 by 0.30 eV (59%). A second check judged r²SCAN+rVV10's mean errors by pass marks that we fixed beforehand. Its measurements are mostly of small molecules, and its desorptions mostly of weakly bound ones, near 200 K. The 55 free-energy barriers to desorption from metals were 22% off, mostly too high, which passes, but is no better than guessing one value for all (rev-vdW-DF2 was 30% off, mostly too low, and misses). Without Au and Ag r²SCAN+rVV10's error is 32%, which would miss. The 31 on bare oxides and graphite were 18% off, which passes (rev-vdW-DF2 was 29% off, and misses). The 20 prefactors of desorption were 1.5 decades off, mostly too high, which only just passes, but is no better than guessing one value for all. The 16 free-energy barriers to a first reaction on metals were 26% off, mostly too low, which misses (rev-vdW-DF2 was 26% off, mostly too low, and misses). The 14 free-energy barriers to a layer's decomposition on metals were 51% off, mostly too high, which misses, and is no better than guessing one value for all (rev-vdW-DF2 was 50% off, and misses). The worst was four times too high, in a perfect layer that left its fragments no free site, and 3 more layers gave no value. The 10 chances that a precursor reacts at a collision were 4.2 decades off, too high in 8, which misses, and is no better than guessing one value for all (rev-vdW-DF2 was 4.0 decades off, too high in 8, and misses). About half of those references are our estimates from the dose that saturates a face, whereas the calculation is for its best site. The 12 chances that H₂ or CH₄ reacts at a collision with a metal were 1.6 decades off, too high in 12, which passes (rev-vdW-DF2 was 1.0 decades off, too high in 10, and passes). The 43 full layers' densities were 27% off, which misses. On metals the outcome was right for 42 of 43 molecules that react on heating, and 18 of 27 that leave whole, which misses. Another 5 of its slowest cases hadn't ended. No rate was checked for a precursor of Mo, Ru or Hf, on a native oxide, or for any precursor on a layer. The agreement is also counted without RPBE, for lack of a dispersion term. These are calculated steps on ideal slabs, and no forecast of whether or where a film grows, even where the methods agree. A rule that we built on such steps called 22 of 50 published cases of selective deposition rightly (44%), where always saying “no selectivity” gets 25. Our TaN(100) has only three planes, which may be too few. "], "members": [{"member": "AcOH [acetic acid]", "note": "AcOH → C₂H₃O₂* + ½ H₂ (scission of its O–H bond on the face's metal atoms), up to 5.2 per nm². Its own record lists a doubt.", "r²SCAN+rVV10": -3.33, "rev-vdW-DF2": -3.0, "optB88-vdW": -3.13, "RPBE": -2.18}, {"member": "BuPO₃H₂ [butylphosphonic acid]", "note": "BuPO₃H₂ → PC₄H₁₀O₃* + ½ H₂ (scission of its O–H bond on the face's metal atoms), up to 5.2 per nm². Its own record lists a doubt.", "r²SCAN+rVV10": -4.09, "rev-vdW-DF2": -3.64, "optB88-vdW": -3.84, "RPBE": -1.93}, {"member": "BuSH [butanethiol]", "note": "BuSH → C₄H₉S* + ½ H₂ (scission of its S–H bond on the face's metal atoms), up to 5.2 per nm². Its own record lists a doubt.", "r²SCAN+rVV10": -2.35, "rev-vdW-DF2": -2.06, "optB88-vdW": -2.18, "RPBE": -0.9}, {"member": "EtOH [ethanol]", "note": "EtOH → C₂H₅O* + ½ H₂ (scission of its O–H bond on the face's metal atoms), up to 7.8 per nm². Its own record lists a doubt.", "r²SCAN+rVV10": -2.03, "rev-vdW-DF2": -1.78, "optB88-vdW": -1.92, "RPBE": -1.01}, {"member": "Si(nPr)(OMe)₃ [trimethoxy(propyl)silane]", "note": "Si(nPr)(OMe)₃ → SiC₆H₁₅O₃* + ½ H₂ (scission of one of its C–H bonds on the face's metal atoms), up to 1.3 per nm². Its own record lists a doubt.", "r²SCAN+rVV10": -3.09, "rev-vdW-DF2": -2.54, "optB88-vdW": -2.7, "RPBE": 0.22}, {"member": "SiMe₂(NMe₂)₂ [bis(dimethylamino)dimethylsilane]", "note": "SiMe₂(NMe₂)₂ → SiC₄H₁₂N* + C₂H₆N*, up to 1.3 per nm². Its own record lists a doubt.", "r²SCAN+rVV10": -2.71, "rev-vdW-DF2": -2.25, "optB88-vdW": -2.48, "RPBE": -0.14}, {"member": "SiMe₃(NMe₂) [(dimethylamino)trimethylsilane]", "note": "SiMe₃(NMe₂) → SiC₅H₁₄N* + ½ H₂ (scission of one of its C–H bonds on the face's metal atoms), up to 1.9 per nm². Its own record lists a doubt.", "r²SCAN+rVV10": -2.03, "rev-vdW-DF2": -1.69, "optB88-vdW": -1.85, "RPBE": 0.09}, {"member": "aniline", "note": "aniline → C₆H₆N* + ½ H₂ (scission of one of its C–H bonds on the face's metal atoms), up to 3.9 per nm². Its own record lists a doubt.", "r²SCAN+rVV10": -1.86, "rev-vdW-DF2": -1.61, "optB88-vdW": -1.74, "RPBE": -0.54}, {"member": "butanal", "note": "butanal → butanal*, up to 3.9 per nm². Its own record lists a doubt.", "r²SCAN+rVV10": -2.69, "rev-vdW-DF2": -2.3, "optB88-vdW": -2.45, "RPBE": -0.98}, {"member": "hexyne [3-hexyne]", "note": "hexyne → C₆H₉* + ½ H₂ (scission of one of its C–H bonds on the face's metal atoms), up to 3.2 per nm². Its own record lists a doubt.", "r²SCAN+rVV10": -2.4, "rev-vdW-DF2": -2.0, "optB88-vdW": -2.19, "RPBE": -0.83}, {"member": "pyridine", "note": "pyridine → C₅H₄N* + ½ H₂ (scission of one of its C–H bonds on the face's metal atoms), up to 5.2 per nm². Its own record lists a doubt.", "r²SCAN+rVV10": -2.0, "rev-vdW-DF2": -1.81, "optB88-vdW": -1.91, "RPBE": -0.92}], "agreement": {"margin": 0.03, "all methods but RPBE": {"on_each_member's_sign": {"agree": 11, "disagree": 0}, "on_each_pair's_order": {"agree": 50, "disagree": 1, "too_close_to_tell": 4}}, "all methods": {"on_each_member's_sign": {"agree": 9, "disagree": 2}, "on_each_pair's_order": {"agree": 30, "disagree": 19, "too_close_to_tell": 6}}, "rev-vdW-DF2 against r²SCAN+rVV10": {"on_each_member's_sign": {"agree": 11, "disagree": 0}, "on_each_pair's_order": {"agree": 50, "disagree": 1, "too_close_to_tell": 4}, "mean_difference": 0.355, "mean_absolute_difference_as_percent_of_the_mean_size": 13.6, "mean_absolute_difference_in_changes_between_members_as_percent_of_their_mean_size": 16.5}, "optB88-vdW against r²SCAN+rVV10": {"on_each_member's_sign": {"agree": 11, "disagree": 0}, "on_each_pair's_order": {"agree": 50, "disagree": 0, "too_close_to_tell": 5}, "mean_difference": 0.199, "mean_absolute_difference_as_percent_of_the_mean_size": 7.7, "mean_absolute_difference_in_changes_between_members_as_percent_of_their_mean_size": 12.0}, "RPBE against r²SCAN+rVV10": {"on_each_member's_sign": {"agree": 9, "disagree": 2}, "on_each_pair's_order": {"agree": 30, "disagree": 19, "too_close_to_tell": 6}, "mean_difference": 1.77, "mean_absolute_difference_as_percent_of_the_mean_size": 68.1, "mean_absolute_difference_in_changes_between_members_as_percent_of_their_mean_size": 104.4}}}, {"quantity": "the mean energy of adding a molecule, up to the full layer, in eV", "methods_and_checks": ["Plane-wave PAW DFT on slabs in the DFT code, with no zero-point terms. Learned potentials proposed the packings, r²SCAN+rVV10 relaxed them, and any other method is a single point on those. Each energy is that of its own equation, and the full layer is by our own criterion. A lower packing may exist. This method's transition states missed our check against measurements: r²SCAN+rVV10 put 18 of 19, mostly of small molecules on silicon and metals, lower against the gas than experiments do, and was off by 0.38 eV on average (76% of their mean size, or 3.7 decades in a rate at 250 °C), and rev-vdW-DF2 by 0.30 eV (59%). A second check judged r²SCAN+rVV10's mean errors by pass marks that we fixed beforehand. Its measurements are mostly of small molecules, and its desorptions mostly of weakly bound ones, near 200 K. The 55 free-energy barriers to desorption from metals were 22% off, mostly too high, which passes, but is no better than guessing one value for all (rev-vdW-DF2 was 30% off, mostly too low, and misses). Without Au and Ag r²SCAN+rVV10's error is 32%, which would miss. The 31 on bare oxides and graphite were 18% off, which passes (rev-vdW-DF2 was 29% off, and misses). The 20 prefactors of desorption were 1.5 decades off, mostly too high, which only just passes, but is no better than guessing one value for all. The 16 free-energy barriers to a first reaction on metals were 26% off, mostly too low, which misses (rev-vdW-DF2 was 26% off, mostly too low, and misses). The 14 free-energy barriers to a layer's decomposition on metals were 51% off, mostly too high, which misses, and is no better than guessing one value for all (rev-vdW-DF2 was 50% off, and misses). The worst was four times too high, in a perfect layer that left its fragments no free site, and 3 more layers gave no value. The 10 chances that a precursor reacts at a collision were 4.2 decades off, too high in 8, which misses, and is no better than guessing one value for all (rev-vdW-DF2 was 4.0 decades off, too high in 8, and misses). About half of those references are our estimates from the dose that saturates a face, whereas the calculation is for its best site. The 12 chances that H₂ or CH₄ reacts at a collision with a metal were 1.6 decades off, too high in 12, which passes (rev-vdW-DF2 was 1.0 decades off, too high in 10, and passes). The 43 full layers' densities were 27% off, which misses. On metals the outcome was right for 42 of 43 molecules that react on heating, and 18 of 27 that leave whole, which misses. Another 5 of its slowest cases hadn't ended. No rate was checked for a precursor of Mo, Ru or Hf, on a native oxide, or for any precursor on a layer. The agreement is also counted without RPBE, for lack of a dispersion term. These are calculated steps on ideal slabs, and no forecast of whether or where a film grows, even where the methods agree. A rule that we built on such steps called 22 of 50 published cases of selective deposition rightly (44%), where always saying “no selectivity” gets 25. Our TaN(100) has only three planes, which may be too few. "], "members": [{"member": "AcOH [acetic acid]", "note": "AcOH → C₂H₃O₂* + ½ H₂ (scission of its O–H bond on the face's metal atoms), up to 5.2 per nm². Its own record lists a doubt.", "r²SCAN+rVV10": -3.37, "rev-vdW-DF2": -3.06, "optB88-vdW": -3.24, "RPBE": -2.11}, {"member": "BuPO₃H₂ [butylphosphonic acid]", "note": "BuPO₃H₂ → PC₄H₁₀O₃* + ½ H₂ (scission of its O–H bond on the face's metal atoms), up to 5.2 per nm². Its own record lists a doubt.", "r²SCAN+rVV10": -4.25, "rev-vdW-DF2": -3.84, "optB88-vdW": -4.16, "RPBE": -1.87}, {"member": "BuSH [butanethiol]", "note": "BuSH → C₄H₉S* + ½ H₂ (scission of its S–H bond on the face's metal atoms), up to 5.2 per nm². Its own record lists a doubt.", "r²SCAN+rVV10": -2.3, "rev-vdW-DF2": -2.14, "optB88-vdW": -2.34, "RPBE": -0.82}, {"member": "EtOH [ethanol]", "note": "EtOH → C₂H₅O* + ½ H₂ (scission of its O–H bond on the face's metal atoms), up to 7.8 per nm². Its own record lists a doubt.", "r²SCAN+rVV10": -1.93, "rev-vdW-DF2": -1.72, "optB88-vdW": -1.89, "RPBE": -0.67}, {"member": "Si(nPr)(OMe)₃ [trimethoxy(propyl)silane]", "note": "Si(nPr)(OMe)₃ → SiC₆H₁₅O₃* + ½ H₂ (scission of one of its C–H bonds on the face's metal atoms), up to 1.3 per nm². Its own record lists a doubt.", "r²SCAN+rVV10": -2.99, "rev-vdW-DF2": -2.48, "optB88-vdW": -2.62, "RPBE": 0.37}, {"member": "SiMe₂(NMe₂)₂ [bis(dimethylamino)dimethylsilane]", "note": "SiMe₂(NMe₂)₂ → SiC₄H₁₂N* + C₂H₆N*, up to 1.3 per nm². Its own record lists a doubt.", "r²SCAN+rVV10": -2.61, "rev-vdW-DF2": -2.13, "optB88-vdW": -2.4, "RPBE": 0.23}, {"member": "SiMe₃(NMe₂) [(dimethylamino)trimethylsilane]", "note": "SiMe₃(NMe₂) → SiC₅H₁₄N* + ½ H₂ (scission of one of its C–H bonds on the face's metal atoms), up to 1.9 per nm². Its own record lists a doubt.", "r²SCAN+rVV10": -1.81, "rev-vdW-DF2": -1.47, "optB88-vdW": -1.67, "RPBE": 0.58}, {"member": "aniline", "note": "aniline → C₆H₆N* + ½ H₂ (scission of one of its C–H bonds on the face's metal atoms), up to 3.9 per nm². Its own record lists a doubt.", "r²SCAN+rVV10": -1.98, "rev-vdW-DF2": -1.71, "optB88-vdW": -1.88, "RPBE": -0.18}, {"member": "butanal", "note": "butanal → butanal*, up to 3.9 per nm². Its own record lists a doubt.", "r²SCAN+rVV10": -2.55, "rev-vdW-DF2": -2.19, "optB88-vdW": -2.39, "RPBE": -0.66}, {"member": "hexyne [3-hexyne]", "note": "hexyne → C₆H₉* + ½ H₂ (scission of one of its C–H bonds on the face's metal atoms), up to 3.2 per nm². Its own record lists a doubt.", "r²SCAN+rVV10": -2.18, "rev-vdW-DF2": -1.79, "optB88-vdW": -2.01, "RPBE": -0.13}, {"member": "pyridine", "note": "pyridine → C₅H₄N* + ½ H₂ (scission of one of its C–H bonds on the face's metal atoms), up to 5.2 per nm². Its own record lists a doubt.", "r²SCAN+rVV10": -1.84, "rev-vdW-DF2": -1.67, "optB88-vdW": -1.83}], "agreement": {"margin": 0.03, "all methods but RPBE": {"on_each_member's_sign": {"agree": 11, "disagree": 0}, "on_each_pair's_order": {"agree": 51, "disagree": 1, "too_close_to_tell": 3}}, "all methods": {"on_each_member's_sign": {"agree": 8, "disagree": 3}, "on_each_pair's_order": {"agree": 37, "disagree": 16, "too_close_to_tell": 2}}, "rev-vdW-DF2 against r²SCAN+rVV10": {"on_each_member's_sign": {"agree": 11, "disagree": 0}, "on_each_pair's_order": {"agree": 51, "disagree": 1, "too_close_to_tell": 3}, "mean_difference": 0.328, "mean_absolute_difference_as_percent_of_the_mean_size": 13.0, "mean_absolute_difference_in_changes_between_members_as_percent_of_their_mean_size": 16.8}, "optB88-vdW against r²SCAN+rVV10": {"on_each_member's_sign": {"agree": 11, "disagree": 0}, "on_each_pair's_order": {"agree": 52, "disagree": 0, "too_close_to_tell": 3}, "mean_difference": 0.125, "mean_absolute_difference_as_percent_of_the_mean_size": 5.2, "mean_absolute_difference_in_changes_between_members_as_percent_of_their_mean_size": 14.8}, "RPBE against r²SCAN+rVV10": {"on_each_member's_sign": {"agree": 7, "disagree": 3}, "on_each_pair's_order": {"agree": 28, "disagree": 16, "too_close_to_tell": 1}, "mean_difference": 2.07, "mean_absolute_difference_as_percent_of_the_mean_size": 79.7, "mean_absolute_difference_in_changes_between_members_as_percent_of_their_mean_size": 94.3}}}]}